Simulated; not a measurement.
{"property": "capture of carriers at a defect's level", "host": "4H-SiC", "formula": "SiC", "space_group": "P6_3mc", "defect": "B on a site of C next to an interstitial F", "symbol": "B_C–F_i", "level": "(-1/-2)", "lies_on": "the quasi-cubic site of C", "method": "Every value is calculated by DFT, and not measured, in our plane-wave PAW DFT code. Each is under its method's name: the screened hybrid HSE06; DD-r²SCAN, which is r²SCAN with a share of 1/ε∞ = 0.151 of unscreened exact exchange; the middle-range hybrid HISS; or plain r²SCAN, whose gap is too narrow. The cell has 160 sites, on r²SCAN's lattice, with a shifted 2×2×2 k-mesh and smooth cutoffs centred on 510 eV (HSE06 and HISS) and 570 eV (DD-r²SCAN and r²SCAN). Each charge's start came from a search of many sites, shapes and spins in r²SCAN and HSE06, on an earlier build. HSE06 relaxed those starts. To find two states that a downhill path joins, one charge's structure is then given the other charge and relaxed. Each method relaxed both states at those spins, and followed each along the line through the minima, with closed shells kept unpolarised. Lower electronic states were searched for at both minima's structures, and not at the other points. The points take a looser SCF tolerance than the default, which moved a test's energy by under 0.2 meV. Where the carrier leaves its orbital on the defect, the difference of the two curves is extended as a straight line. Levels have Kumagai and Oba's correction (Phys. Rev. B 89, 195205), and count from that method's own band edges. The ions beyond the cell are added, as a second vibration that a point charge displaces, to the relaxation energies, Huang–Rhys factors, light, barriers and cross-sections. Cross-sections follow Alkauskas, Yan and Van de Walle (Phys. Rev. B 90, 075202), on each method's anharmonic curves. All take HSE06's electron–phonon coupling with the bands within 26 meV of the edge, uncorrected for the cell's charge, and a point charge's Sommerfeld factor at HSE06's harmonic mean mass. That analysis is by our own code. There is no spin–orbit coupling, dispersion term, vibrational entropy or narrowing of the gap by vibrations.", "lab_check": {"result": "This kind missed most of the marks that were set before it was compared with measurements. Only its levels passed. The figures are HSE06's, mostly for Si, Ge and GaN, and no gate oxide or silicon nitride was checked.", "levels": "Passed in HSE06 and DD-r²SCAN, and missed in the other two. 55 of 57 were found, and missed by 0.13 eV on average (10% of the gap), and by up to 0.67. DD-r²SCAN's missed by 0.13, HISS's by 0.18 and r²SCAN's by 0.28. Differences within a host missed by 0.14 eV, which is 90% of their mean size, though those over 0.2 eV had the right sign in 93% of pairs. The only three in oxides (Ga₂O₃ and ZnO) were all about 0.4 eV too shallow (34 to 71% of their depth). HSE06's gaps of GaN and AlN are 8% too narrow, and the other hybrids' 5 to 16% too wide. Oxides' gaps may be further off.", "relaxation_energies": "Missed. 20 were too large by 0.17 eV on average (53% of the measured mean), as an offset and not a factor, and the other hybrids' were larger still. In GaN about 0.07 eV of that comes from how the measured ones are defined. Changes within a host were good to 28%, and those over 0.1 eV had the right sign in 96% of pairs. Ten phonon energies were 37% too low, largely as they leave out the ions beyond the cell.", "light": "Missed. All 16 energies were too low, by 0.45 eV on average (17%; DD-r²SCAN's missed by 12% and HISS's by 11%) and by up to 1.3 in ZnO, though changes over 0.2 eV within a host all had the right sign. Ten widths in GaN were within 11% on average, but their order was unreliable.", "cross_sections": "Missed badly. 30 of 44 got a value. The 16 that release under three times their relaxation energy were off by a median factor of 10, and by up to 10⁵. The other 14 were off by a median factor of about 6,000, and by up to 10¹⁰ or more, nearly all too low, as were all 7 at attractive centres.", "barriers": "Missed. The cross-sections' own had a value for only 11, which missed by 0.02 eV on average, or as much as their size. Of the 16 classical barriers on the curves, 8 were under 0.1 eV, and the rest were 0.12 to 2.3 eV. So a high barrier or a small cross-section here doesn't show that the real capture is slow."}, "known_error": "A random sample, of 69 levels of 25 defects, was repeated in HSE06 in a cell about twice as large, at one k-point. In gaps over 2 eV the levels moved by 0.3% of the gap on average, the relaxation energies by 1.5% of their mean and the barriers by 5% of theirs. In narrower gaps those were 1.3%, 7% and 27%, the last mostly in a few cases. Cross-sections typically moved under twofold, but at worst by over 10⁵ (in Ge). By the later, fuller set of those repeats, about one in nine distances between the minima, and one in seven Huang–Rhys factors, moved by 10% or more. Searching 26 crossings in all coordinates changed their barriers by about 20% of their mean, and lowered 5 by over 0.1 eV. In a small cell, VASP's HSE06 repeated 172 sums of the two relaxation energies to 0.3% of their mean in the wider gaps, and to 0.5% in the narrower. In one more it ended in another electronic state, and was 55% higher. A barrier that rests on an extended curve is rough. Searching 61 defects again, with three times the random moves, found a lower state at 7 of their 183 stable charges (4%).", "definitions": "Q is the mass-weighted distance along the straight line from the higher charge's minimum (x = 0) to the lower's (x = 1). A charge's relaxation energy is its energy at the other's structure above its own minimum. Its phonon energy is from the cell's curvature along Q about that minimum, and its Huang–Rhys factor counts the phonons in its relaxation. A barrier on the curves is the least classical energy at which the two states meet, with the carrier at its band's edge. Tunnelling or a crossing off the line can make a real activation energy far lower, and a repulsive centre's field adds to it. Marcus's is (released − λ)²/4λ, for the mean relaxation energy λ, where the two are within twofold. A capture is inverted if it releases more than the final charge's relaxation energy. Light's energies are vertical ones, between the level and that band's edge. They're given where they lie in the gap and both charges keep the carrier on the defect, and don't show that it glows. A width is at half height, for a Gaussian. It takes one vibration along the line for all those in the cell, and so is narrower than they would give wherever soft and stiff ones both take part. A cross-section is for direct capture by many phonons alone, into one final structure, and is the coefficient over √(3kT/m), with the density-of-states mass. It leaves out capture through excited or hydrogen-like states, other vibrations, Auger capture and light, so a real one can be far larger. The carrier is taken to be in its band, though many oxides trap holes by themselves. A host's atom between the sites, with an empty site beside it, has sometimes just swung aside by about 1 Å, with its bonds whole. A small v is a vacancy.", "notes_with_values_in_HSE06_unless_they_name_another_method": ["Some of these results are doubtful; see the notes after them."], "band_gap_eV": {"HSE06": 3.14, "DD-r²SCAN": 3.5, "HISS": 3.68, "r²SCAN": 2.61}, "level_above_valence_band_eV": {"HSE06": 1.31, "DD-r²SCAN": 1.47, "HISS": 1.61, "r²SCAN": 0.99}, "distance_between_the_minima_u½Å": {"HSE06": 0.91, "DD-r²SCAN": 0.92, "HISS": 0.97, "r²SCAN": 0.84}, "longest_move_of_an_atom_Å": {"HSE06": 0.1, "DD-r²SCAN": 0.1, "HISS": 0.11, "r²SCAN": 0.09}, "part_of_each_relaxation_energy_from_ions_beyond_the_cell_eV": 0.09, "states": [{"charge": -1, "net_spin_μB": 1, "structure_in_HSE06": "One F lies between the sites, with 3 Si at 1.75 to 1.90 Å and 3 C at 2.26 Å. One B lies on a 4-fold site of C, with 4 Si at 1.93 to 2.08 Å. Those two atoms are 3.83 Å apart.", "relaxation_energy_eV": {"HSE06": 0.45, "DD-r²SCAN": 0.47, "HISS": 0.55, "r²SCAN": 0.37}, "phonon_energy_meV": {"HSE06": 62, "DD-r²SCAN": 63, "HISS": 65, "r²SCAN": 60}, "Huang_Rhys_factor": {"HSE06": 6.6, "DD-r²SCAN": 6.8, "HISS": 7.8, "r²SCAN": 5.4}}, {"charge": -2, "net_spin_μB": 0, "structure_in_HSE06": "One F lies between the sites, with 3 Si at 1.85 to 1.89 Å and 6 C at 2.25 to 2.30 Å. One B lies on a 4-fold site of C, with 4 Si at 1.90 to 1.92 Å. Those two atoms are 3.81 Å apart.", "relaxation_energy_eV": {"HSE06": 0.51, "DD-r²SCAN": 0.54, "HISS": 0.61, "r²SCAN": 0.45}, "phonon_energy_meV": {"HSE06": 67, "DD-r²SCAN": 69, "HISS": 71, "r²SCAN": 67}, "Huang_Rhys_factor": {"HSE06": 7.0, "DD-r²SCAN": 7.3, "HISS": 8.1, "r²SCAN": 6.1}}], "electron_capture": {"reaction": "B_C–F_i(-1) + e⁻ → B_C–F_i(-2)", "centre": "repulsive", "energy_released_eV": {"HSE06": 1.83, "DD-r²SCAN": 2.03, "HISS": 2.08, "r²SCAN": 1.62}, "Marcus's_barrier_eV": {"HSE06": 0.95, "DD-r²SCAN": 1.16, "HISS": 0.97, "r²SCAN": 0.89}, "emitted_light_eV": {"HSE06": 1.32, "DD-r²SCAN": 1.49, "HISS": 1.47, "r²SCAN": 1.17}, "its_width_at_0_K_eV": {"HSE06": 0.46, "DD-r²SCAN": 0.48, "HISS": 0.5, "r²SCAN": 0.44}, "absorbed_light_that_frees_the_carrier_eV": {"HSE06": 2.29, "DD-r²SCAN": 2.5, "HISS": 2.62, "r²SCAN": 1.98}, "doubts_on_the_cross_section": "In HSE06 the capture releases over three times its relaxation energy, where one vibration gives far too little, and other routes usually take over.", "direct_multiphonon_cross_section_at_300_K_cm²": {"HSE06": 1.4e-23, "DD-r²SCAN": 1.7e-24, "HISS": 5.7e-24, "r²SCAN": 8.3e-23}, "its_range_among_the_hybrids_in_decades": 0.9, "in_HSE06": {"coupling_eV_per_u½Å": 0.0093, "coupling_taken_at": "B_C–F_i(-2)", "Sommerfeld_factor_at_300_K": 0.014, "coefficient_at_300_K_cm³_per_s": 2.8e-16, "cross_section_cm²": {"150 K": 2e-24, "450 K": 7.2e-23}, "its_activation_energy_near_300_K_eV": 0.09}}, "hole_capture": {"reaction": "B_C–F_i(-2) + h⁺ → B_C–F_i(-1)", "centre": "attractive", "energy_released_eV": {"HSE06": 1.31, "DD-r²SCAN": 1.47, "HISS": 1.61, "r²SCAN": 0.99}, "barrier_rests_on_an_extended_curve_in": "HSE06, DD-r²SCAN, HISS and r²SCAN", "Marcus's_barrier_eV": {"HSE06": 0.35, "DD-r²SCAN": 0.46, "HISS": 0.46, "r²SCAN": 0.21}, "emitted_light_eV": {"HSE06": 0.85, "DD-r²SCAN": 1.0, "HISS": 1.06, "r²SCAN": 0.62}, "its_width_at_0_K_eV": {"HSE06": 0.41, "DD-r²SCAN": 0.41, "HISS": 0.45, "r²SCAN": 0.36}, "absorbed_light_that_frees_the_carrier_eV": {"HSE06": 1.82, "DD-r²SCAN": 2.01, "HISS": 2.21, "r²SCAN": 1.44}, "doubts_on_the_cross_section": "An attractive centre often captures much faster through its hydrogen-like states.", "direct_multiphonon_cross_section_at_300_K_cm²": {"HSE06": 1.2e-15, "DD-r²SCAN": 2e-16, "HISS": 1.2e-16, "r²SCAN": 8.6e-15}, "its_range_among_the_hybrids_in_decades": 1.0, "in_HSE06": {"coupling_eV_per_u½Å": 0.098, "coupling_taken_at": "B_C–F_i(-1)", "Sommerfeld_factor_at_300_K": 27.0, "coefficient_at_300_K_cm³_per_s": 1.1e-08, "cross_section_cm²": {"150 K": 1.8e-15, "450 K": 1.4e-15}, "its_activation_energy_near_300_K_eV": 0.0}}, "agreement_between_methods": {"the_level_lies": {"in the gap's lower half": "HSE06, DD-r²SCAN, HISS and r²SCAN"}, "the_lower_barrier_on_the_curves_is": {"the hole's": "HSE06, DD-r²SCAN, HISS and r²SCAN"}, "the_electron's_capture_is": {"inverted": "HSE06, DD-r²SCAN, HISS and r²SCAN"}, "the_hole's_capture_is": {"inverted": "HSE06, DD-r²SCAN, HISS and r²SCAN"}, "range_of_λ_among_the_hybrids_as_percent_of_its_mean": 18}, "atoms_in_HSE06": {"orbital_that_takes_the_carrier": "By Löwdin's projections at x = 0.5 and one k-point, which can make like atoms differ, it has 35% on B1 (mostly p), 13% on Si1 (mostly p), 6% on C6 (mostly p), 6% on C5 (mostly p) and 5% on C2 (mostly p), and 5% on the half of the atoms that is furthest from the defect.", "bonds_and_near_distances_that_change_most_Å_from_-1_to_-2": ["Si1–B1 2.078 → 1.920", "Si1–F1 1.749 → 1.892", "Si2–F1 1.897 → 1.853", "Si3–F1 1.900 → 1.857", "Si2–C6 1.947 → 1.916", "Si3–C5 1.947 → 1.916"], "columns": "atom | place at x = 0, in Å from the defect's middle | move to x = 1, in Å | moments at x = 0 and 1, in μB | Bader charges likewise", "nearest_atoms": ["F1 | 0.00 1.80 0.65 | 0.00 0.05 0.00 | 0.01 0.00 | -1.00 -1.00", "B1 | 0.00 -1.80 -0.65 | 0.00 0.05 0.03 | 0.28 0.00 | -2.38 -2.87", "Si1 | 0.00 0.16 0.04 | 0.00 -0.09 -0.04 | 0.17 0.00 | 2.62 2.75", "Si2 | -1.53 2.70 0.00 | 0.02 -0.01 0.00 | 0.01 0.00 | 2.86 2.88", "Si3 | 1.54 2.71 0.00 | -0.02 -0.01 0.01 | 0.01 0.00 | 2.86 2.88", "Si4 | -1.60 -2.63 0.04 | 0.04 -0.01 -0.03 | 0.04 0.00 | 2.71 2.68", "Si5 | 0.00 -1.71 -2.58 | 0.00 -0.03 0.05 | 0.04 0.00 | 2.73 2.70", "Si6 | 1.60 -2.63 0.04 | -0.04 -0.01 -0.03 | 0.04 0.00 | 2.71 2.69", "C1 | -1.60 2.73 1.94 | 0.00 0.01 0.01 | 0.00 0.00 | -2.79 -2.79", "C2 | 0.00 -0.04 1.96 | 0.00 0.03 0.00 | 0.05 0.00 | -2.76 -2.80", "C3 | 1.60 2.74 1.94 | 0.00 0.01 0.01 | 0.00 0.00 | -2.79 -2.79", "C4 | 0.00 3.66 -0.69 | 0.00 0.02 -0.01 | 0.00 0.00 | -2.82 -2.83", "C5 | 1.63 0.89 -0.69 | -0.01 0.02 0.01 | 0.05 0.00 | -2.78 -2.83", "C6 | -1.63 0.89 -0.70 | 0.01 0.02 0.01 | 0.06 0.00 | -2.78 -2.83"]}, "curves_in_HSE06": {"columns": "x | Q in u½Å | the cell's energy in eV above its own minimum, of B_C–F_i(-1) | of B_C–F_i(-2). Brackets mark a point that the curve leaves out, as one charge's electrons are changing their state there or before it, and a dash one that wasn't obtained.", "points": ["-2.32 | -2.11 | 2.652 | 4.897", "-1.78 | -1.62 | 1.438 | 3.302", "-1.22 | -1.11 | 0.625 | 2.051", "-0.61 | -0.56 | 0.149 | 1.079", "0.00 | 0.00 | 0.000 | 0.421", "0.25 | 0.23 | 0.023 | 0.240", "0.50 | 0.46 | 0.093 | 0.108", "0.75 | 0.68 | 0.207 | 0.027", "1.00 | 0.91 | 0.365 | 0.000", "1.57 | 1.43 | (0.842) | 0.151", "2.12 | 1.93 | – | 0.624", "2.64 | 2.40 | – | 1.429", "3.14 | 2.86 | – | 2.637"]}, "host_crystal": {"primitive_cell_Å": ["3.0779 0.0000 0.0000", "-1.5390 2.6655 0.0000", "0.0000 0.0000 10.0772"], "supercell_matrix": [[0, 4, 0], [2, -1, -1], [-5, -2, 0]], "nearest_image_Å": 12.3, "means_over_directions_in_r²SCAN": {"optical_permittivity": 6.64, "static_permittivity": 10.0, "mean_longitudinal_optical_phonon_meV": 121}, "masses_of_one_band_and_valley_in_HSE06": {"electron": {"density_of_states": 0.35, "harmonic_mean": 0.34}, "hole": {"density_of_states": 1.6, "harmonic_mean": 0.68}}}, "notes_on_the_results": {"notes_with_values_in_HSE06_unless_they_name_another_method": ["This B_C–F_i(-1) lies 0.09 eV above the lowest that was found at that charge, and so is metastable. The level between the two charges' lowest states is at 1.39 eV from the valence band's edge.", "B_C–F_i(-1) is never the lowest charge (a negative U), by at least 0.79 eV: 0 and -2 are equal at 2.19 eV from the valence band's edge.", "In the search for starts this pair at -2 lay above its separated parts at every Fermi level, so there it isn't bound, and would last only while they can't move."]}, "run_times": ["HSE06 relaxation and search for lower electronic states in our DFT code, 4 runs (161 atoms): 28 to 33 s each on one H100.", "HSE06 in our DFT code: both charges' relaxations, the points of both curves, and the searches for lower electronic states (161 atoms): 208 s on one H100.", "HSE06 relaxation of the perfect supercell, and band edges in the primitive cell, in our DFT code (160 atoms): 17 s on one H200.", "HSE06 electron–phonon couplings with the band edges in our DFT code (161 atoms): 182 s on one H100.", "DD-r²SCAN in our DFT code: both charges' relaxations, the points of both curves, and the searches for lower electronic states (161 atoms): 307 s on one H100.", "DD-r²SCAN relaxation of the perfect supercell, and band edges in the primitive cell, in our DFT code (160 atoms): 17 s on one H200.", "HISS in our DFT code: both charges' relaxations, the points of both curves, and the searches for lower electronic states (161 atoms): 263 s on one H100.", "HISS relaxation of the perfect supercell, and band edges in the primitive cell, in our DFT code (160 atoms): 24 s on one H200.", "r²SCAN in our DFT code: both charges' relaxations, the points of both curves, and the searches for lower electronic states (161 atoms): 1,364 s on 32 vCPUs (Intel Xeon 6975P-C).", "r²SCAN relaxation of the perfect supercell, and band edges in the primitive cell, in our DFT code (160 atoms): 28 s on 32 vCPUs (AMD EPYC)."]}